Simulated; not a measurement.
{"material": "6 layers of MoS₂, stacked as AbA CaC AbA BcB AbA BcB", "series": ["6 layers of MoS₂: the stacking changes"], "method": "Plane-wave PAW DFT in VASP, with static nuclei and a dipole correction, for a free-standing stack. It's relaxed in r²SCAN+rVV10 at 380 eV and 12×12 k-points, and again in each of rev-vdW-DF2, optB86b-vdW and LDA, on that method's own lattice. The lattice is the lone layer's. HSE06-D3(BJ) gives single points on the r²SCAN+rVV10 structures, at 350 eV and 6×6 k-points. Levels are generalised Kohn–Sham ones, on the mesh and the lines of symmetry, or for HSE06 on its mesh and at the main method's edges and valleys. Spin–orbit coupling is left out unless it's named, and starts with spin were tried in r²SCAN+rVV10. Each layer's type of structure is assumed, and it may never have been made in that form. The stacking is chosen, and keeps its threefold symmetry. It needn't be the lowest. The FFT grids are set by hand, so that compared runs share them, and VASP warns wherever one is under its accurate size.", "definitions": "A stacking's letters are its planes' sites from the bottom, with capitals for the anions and a space between layers. Two layers are parallel if the sites run the same way from the first plane of each to its second. The binding energy is against the layers alone on the same lattice, per area of one interface, and a spacing is between the facing planes of atoms. The potential's step is the electrostatic potential in the vacuum above less that below, and so is positive where the dipole points up. An electron's vacuum level is that much higher below than above. The polarisation is the dipole per area, which is ε₀ times the step. The moved electrons are those that cross the middle of a gap as the layers are put together.", "known_errors": ["Against measurements, r²SCAN+rVV10's mean absolute error, as a share of their mean, is 16% for the steps of BN's and four dichalcogenides' parallel stacks of 2 to 6 layers (chiefly Wang et al., arXiv:2108.07659, and Cao et al., arXiv:2407.20303; 14 values, mostly too low; 18% in changes between like cases, with 13 of 16 the right way; mark met); 0.3% for hexagonal layers' lattice constants, against their bulk crystals' (11 values, mostly too high; 2.2% in changes between like cases, with 53 of 53 the right way; mark met); 1.6% for the distances between layers' middles, against their bulk crystals' (13 values, mostly too high; 3.4% in changes between like cases, with 67 of 67 the right way; mark met). The marks are our own, and were set beforehand.", "r²SCAN+rVV10's steps are 10% off measured ones in bilayers and 20% in thicker stacks, for BN and dichalcogenides. It puts MoS₂'s above those of WS₂, MoSe₂ and WSe₂, where the one study of all four puts it lowest.", "The LDA has no long-range dispersion. Its binding energies in an early sample of bilayers differ from r²SCAN+rVV10's by 34% (144 cases, mostly below, and 50% at worst).", "Band edges and gaps weren't checked against measurements. These methods' gaps, HSE06's included, are usually under a free layer's quasiparticle gap."], "layers": [{"layer": "MoS₂", "structure": "trigonal prismatic (H)", "r²SCAN+rVV10": {"own_lattice_constant_A": 3.171, "strain_percent": 0.0, "size_of_its_own_step_V": 0.0}}], "each_layer_against_the_one_below": ["parallel", "parallel", "parallel", "parallel", "parallel"], "lattice_constant_A": {"r²SCAN+rVV10": 3.171, "rev-vdW-DF2": 3.163, "optB86b-vdW": 3.161, "LDA": 3.12}, "binding_energy_meV_per_A2": {"r²SCAN+rVV10": 22.17, "LDA": 12.55}, "spacings_from_the_bottom_A": {"r²SCAN+rVV10": [3.105, 3.094, 3.091, 3.095, 3.106], "rev-vdW-DF2": [3.017, 3.016, 3.014, 3.016, 3.017], "optB86b-vdW": [3.039, 3.036, 3.035, 3.036, 3.039], "LDA": [2.892, 2.897, 2.896, 2.897, 2.892]}, "potential's_step_mV": {"r²SCAN+rVV10": -56.4, "rev-vdW-DF2": -63.4, "optB86b-vdW": -59.5, "LDA": -83.0, "HSE06-D3(BJ)": -51.6}, "methods_agree_on_its_sign": "yes", "polarisation_pC_per_m": {"r²SCAN+rVV10": -0.499, "rev-vdW-DF2": -0.561, "optB86b-vdW": -0.527, "LDA": -0.735, "HSE06-D3(BJ)": -0.457}, "rise_of_the_mean_potential_at_the_atoms_from_each_layer_to_the_next_mV": {"r²SCAN+rVV10": [61.3, -54.9, -55.2, 53.6, -61.2], "rev-vdW-DF2": [70.5, -62.1, -61.7, 60.3, -70.4], "rev-vdW-DF2 with spin–orbit coupling": [70.4, -62.1, -61.6, 60.2, -70.3], "optB86b-vdW": [65.4, -58.2, -57.9, 56.5, -65.3], "LDA": [95.0, -81.5, -80.6, 79.0, -95.0], "HSE06": [55.8, -50.4, -50.7, 49.3, -55.8]}, "electrons_moved_up_across_each_gap_1e12_per_cm2": {"r²SCAN+rVV10": [-1.8, 1.78, 1.79, -1.79, 1.79]}, "gap_eV": {"r²SCAN+rVV10": 1.041, "rev-vdW-DF2": 0.903, "rev-vdW-DF2 with spin–orbit coupling": 0.874, "optB86b-vdW": 0.94, "LDA": 0.755, "HSE06": 1.454}, "valence_and_conduction_edges_against_the_vacuum_above_eV": {"r²SCAN+rVV10": [-5.54, -4.499], "rev-vdW-DF2": [-5.554, -4.651], "rev-vdW-DF2 with spin–orbit coupling": [-5.551, -4.677], "optB86b-vdW": [-5.526, -4.587], "LDA": [-5.455, -4.699], "HSE06": [-5.774, -4.32]}, "their_places": {"r²SCAN+rVV10": ["Γ, with 1%, 7%, 25%, 39%, 23% and 5% on the layers from the bottom", "K, with 0%, 100%, 0%, 0%, 0% and 0% on the layers from the bottom"], "rev-vdW-DF2 with spin–orbit coupling": ["Γ, with 1%, 6%, 23%, 40%, 24% and 5% on the layers from the bottom", "0.56 of the way from Γ to K, with 12%, 37%, 28%, 13%, 8% and 2% on the layers from the bottom"], "HSE06": ["Γ, with 1%, 8%, 25%, 38%, 22% and 5% on the layers from the bottom", "K, with 0%, 100%, 0%, 0%, 0% and 0% on the layers from the bottom"]}, "r²SCAN+rVV10_structure": {"cell_A": [[2.7463, -1.5856, 0.0], [2.7463, 1.5856, 0.0], [0.0, 0.0, 49.0]], "fractional_positions": {"S": "0.0000 0.0000 0.1511; 0.0000 0.0000 0.2147; 0.6667 0.6667 0.2781; 0.6667 0.6667 0.3417; 0.0000 0.0000 0.4048; 0.0000 0.0000 0.4685; 0.3333 0.3333 0.5315; 0.3333 0.3333 0.5951; 0.0000 0.0000 0.6583; 0.0000 0.0000 0.7219; 0.3333 0.3333 0.7853; 0.3333 0.3333 0.8489", "Mo": "0.3333 0.3333 0.1829; 0.0000 0.0000 0.3099; 0.3333 0.3333 0.4366; 0.6667 0.6667 0.5633; 0.3333 0.3333 0.6901; 0.6667 0.6667 0.8171"}}, "run_times": ["r²SCAN+rVV10 relaxation in VASP, 3 runs (3 atoms): 91 to 181 s each on 8 vCPUs (AMD EPYC).", "r²SCAN+rVV10 relaxation in VASP (18 atoms): 941 s on 16 vCPUs (AMD EPYC).", "r²SCAN+rVV10 single point and bands in VASP (18 atoms): 371 s on 32 vCPUs (AMD EPYC).", "rev-vdW-DF2 relaxation in VASP, 2 runs (3 atoms): 71 to 110 s each on 8 vCPUs (AMD EPYC).", "rev-vdW-DF2 relaxation in VASP (18 atoms): 523 s on 16 vCPUs (Intel Xeon).", "rev-vdW-DF2 single point and bands in VASP (18 atoms): 176 s on 32 vCPUs (AMD EPYC).", "rev-vdW-DF2 single point and bands with spin–orbit coupling in VASP (18 atoms): 1,602 s on 32 vCPUs (Intel Xeon).", "optB86b-vdW relaxation in VASP, 2 runs (3 atoms): 59 to 67 s each on 8 vCPUs (AMD EPYC).", "optB86b-vdW relaxation in VASP (18 atoms): 460 s on 16 vCPUs (AMD EPYC).", "optB86b-vdW single point and bands in VASP (18 atoms): 247 s on 32 vCPUs (AMD EPYC).", "LDA relaxation in VASP, 2 runs (3 atoms): 29 to 36 s each on 8 vCPUs (AMD EPYC, Intel Xeon).", "LDA relaxation in VASP (18 atoms): 644 s on 16 vCPUs (Intel Xeon).", "LDA single point and bands in VASP (18 atoms): 139 s on 32 vCPUs (AMD EPYC).", "r²SCAN+rVV10 single points with spin in VASP (18 atoms): 1,600 s on 16 vCPUs (AMD EPYC).", "r²SCAN+rVV10 single points of the layers, together and alone, in VASP (18 atoms): 998 s on 16 vCPUs (AMD EPYC).", "HSE06-D3(BJ) single point in VASP (18 atoms): 1,852 s on 32 vCPUs (AMD EPYC)."]}